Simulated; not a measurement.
{"fragment": "ZrF", "formula": "ZrF", "face": "D0₂₃-ZrAl₃(110)", "about": "Part of a network of reactions for the thermal atomic layer deposition of ZrAl3 on itself. The slab was cut from the crystal at rev-vdW-DF2's lattice (a = 4.007, c = 17.296 Å), and is 8.6 Å thick, with its lowest 57% of atoms held and Al outermost. In rev-vdW-DF2 it had the lowest surface energy of 26 endings of 5 low-index faces that aren't polar, each in its smallest cell, at chemical potentials midway between those of the film's equilibria with its two neighbouring solids. In rev-vdW-DF2's tests of this slab with Cl, CO and an adatom, a finer k-mesh than the energies' moved an energy of adsorption by up to 0.03 eV (1.9%), a wider cell (where the site was the same) by 0.01 eV (0.7%), and more held layers by 0.05 eV (3.6%), where the percentages are of those energies' mean size. The film is taken to be this form of the crystal, though it may grow in another, or be amorphous.", "method": "Plane-wave PAW DFT. rev-vdW-DF2 made the structures and vibrations, from starts that learned potentials proposed, and r²SCAN+rVV10, optB88-vdW and RPBE are single points on those structures. optB88-vdW is close kin to rev-vdW-DF2, so their agreement shows little, and RPBE has no dispersion, so it binds large fragments too weakly. A star marks what is adsorbed. Each fragment is alone in its cell on a clean face, where a film that grows is crowded and rough. Energies are electronic, with no zero-point energy unless they say so. The slab is Al66Zr18, with its lowest 48 atoms held, in a cell of 1.47 nm² by 25 Å, with a dipole correction. Its k-mesh is 2×2 shifted for structures and 3×3 shifted for energies, which are extrapolated from a Gaussian smearing of 0.2 eV. Each energy had a search for lower electronic states. rev-vdW-DF2's also tested for a magnet, and the other methods have spin only where it found one. Free molecules and solids were relaxed in rev-vdW-DF2 too, in cells and meshes of their own, and each method has one cutoff for them and the slab. Atoms count as bonded within 1.22 times the sum of their covalent radii plus 0.1 Å, and hollows of different stacking aren't told apart. Wavenumbers are with the slab held still, so by the reduced mass the stretch of a bond to one of its atoms is too low, by up to about half where that atom is much the lighter.", "search": "The learned potential PET-MAD relaxed 40 starts, which were made by docking it at random sites. It then tried 16 changes to the lowest. Another learned potential relaxed 48 more starts. DFT relaxed 2 of the proposed structures.", "known_errors": ["Against 9 binding energies of H, O and small molecules on Ru, Rh and Ir, derived from measurements, the mean absolute error was 0.33 eV (29% of the mean size) in rev-vdW-DF2, 0.49 (43%) in r²SCAN+rVV10, 0.33 (29%) in optB88-vdW and 0.29 (25%) in RPBE. In rev-vdW-DF2, all of them were too strong. RPBE's error is mostly that of NH₃ and two alkanes, which it binds too weakly or not at all. In rev-vdW-DF2, 7 differences between them of over 0.2 eV (0.61 on average) were 25% off, and 100% had the right sign. So rev-vdW-DF2 missed our pass mark (0.2 eV and 25%, with differences under 50% off and 85% right in sign). Trends between faces are barely tested. No measured case had a halogen, a precursor or a large ligand, or was on Mo or a compound.", "In all 26 whole reactions that were checked against tabulated enthalpies (of metal halides, carbonyls and RuO₄), all four methods put the way from the gaseous precursor to the film too far uphill, by a mean 1.6 to 1.9 eV a molecule (47% to 57% of the mean size). Their spread doesn't show this error, and how it's shared among the steps is unknown.", "A random 75 early fragments were searched again, about three times as hard and from another seed. In rev-vdW-DF2 that found a state over 0.1 eV lower (3% of a mean formation energy) in 6 of them, by at most 0.8 eV. The larger ones among them had had about 50 to 65 starts on PET-MAD, where later ones have 112."], "formation_energy_eV": {"reaction": "Zr(solid) + HF(g) → ZrF* + 0.5 H2(g)", "rev-vdW-DF2": -2.05, "r²SCAN+rVV10": -2.24, "optB88-vdW": -2.13, "RPBE": -2.11, "range": "0.19 eV, 9% of their mean size (0.19 eV without RPBE)", "signs": "agree"}, "in_rev-vdW-DF2": {"bonded": "Zr to 5 Al", "bonds_to_the_slab_Å": {"Zr1–Al(s)": [2.81, 2.87, 2.87, 2.92, 2.92]}, "own_bonds_Å": {"Zr1–F2": 1.93}, "bader_charge_e": 0.61, "bader_charges_e": {"Zr1": 1.3, "F2": -0.7}, "work_function_eV": {"clean": 4.21, "with_it": 4.65}, "largest_move_of_a_slab_atom_Å": 0.41, "wavenumbers_cm-1": "53 71 123 146 158 603", "poses_and_their_eV_above_it_on_the_structures_mesh": [["Zr to 5 Al", 0.0], ["Zr to 5 Al and 2 Zr; F to 1 Al", 0.54]], "structure_Å": "Zr1 0.00 0.00 1.29; F2 0.11 -0.15 3.21; Al(s) -0.04 0.04 -1.52; Al(s) -2.57 0.53 0.12; Al(s) -0.57 2.56 0.12; Al(s) 0.50 -2.47 -0.19; Al(s) 2.48 -0.46 -0.19"}, "run_times": ["a search for a fragment's poses with the learned potential PET-MAD (86 atoms): 99 s on 16 vCPUs (AMD EPYC).", "relaxations with a learned potential, and not DFT (86 atoms): 8 s on one shared H100.", "rev-vdW-DF2 relaxation of a slab, 3 runs (84 to 86 atoms): 34 to 192 s each on 16 vCPUs (Intel Xeon).", "rev-vdW-DF2 single point on a slab, with a search for lower electronic states, 3 runs (84 to 86 atoms): 63 to 449 s each on 16 vCPUs (AMD EPYC, Intel Xeon).", "r²SCAN+rVV10 single point on a slab, with a search for lower electronic states, 2 runs (84 to 86 atoms): 99 to 107 s each on 16 vCPUs (AMD EPYC).", "optB88-vdW single point on a slab, with a search for lower electronic states, 2 runs (84 to 86 atoms): 37 to 56 s each on 16 vCPUs (AMD EPYC).", "RPBE single point on a slab, with a search for lower electronic states, 2 runs (84 to 86 atoms): 31 to 54 s each on 16 vCPUs (AMD EPYC, Intel Xeon).", "rev-vdW-DF2 force constants of an adsorbate by finite differences in the DFT code (86 atoms): 115 s on 16 vCPUs (AMD EPYC)."]}